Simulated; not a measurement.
{"material": "anatase TiO₂ with 1 Y for Ti and 1 interstitial H in 16 formula units, in the lowest arrangement found, stress-free", "wanted": "its permittivity, soft modes and gap, as a capacitor's dielectric", "series": ["anatase TiO₂ with 1 M for Ti and 1 interstitial H in 16 formula units, in the lowest arrangement found, stress-free: M changes", "anatase TiO₂ with n times 1 Y for Ti and 1 interstitial H, in the lowest arrangement found, stress-free: the share changes", "anatase TiO₂ with 1 Y for Ti in 16 formula units, made neutral, in the lowest arrangement found, stress-free: what makes it neutral changes"], "method": "Plane-wave PAW DFT in VASP 6.6.1 (a patched build, r10), at 0 K and without spin, in a neutral periodic cell, Ti₁₅YHO₃₂. It has a cutoff of 600 eV, mostly the GW potentials, a correction for Pulay stress, and 4 k-points, moved a quarter of a step off Γ. The learned potential PET-MAD relaxed all 12 distinct arrangements of the added and missing atoms. It then searched for distortions from 202 shaken starts, and PBEsol relaxed its lowest 4 minima and went on from the lowest. The arrangements had two searches, of which the second and longer favoured symmetric ones, and replaced the first only if PBEsol put it 3 meV per formula unit lower. Each functional relaxed the atoms and the lattice itself, and went on downhill wherever a vibration at Γ was unstable, alone or with a strain, whose stiffness was taken from the learned potential. So only distortions with this cell's period were tried. Force constants are by central differences: along all 144 directions in PBEsol, and along the soft and polar ones (25 in r²SCAN+rVV10 and 29 in the LDA) in the others, with PBEsol's between the rest. Optical permittivities and Born charges are by perturbation theory, which VASP doesn't have for meta-GGAs. So each permittivity that is labelled r²SCAN+rVV10 has that functional's structure and forces, but PBEsol's optical part and Born charges on that structure. For fields of 1 MV/cm, the atoms are relaxed at fixed strain under the field's forces on their zero-field Born charges, with the symmetry that the field leaves. Gaps are on a finer mesh through Γ. A hybrid's is for the r²SCAN+rVV10 structure, as PBEsol's gap there plus the hybrid's change from it on a coarse mesh. The dielectric-dependent hybrid is PBE0 with its share of exact exchange set to 1 over PBEsol's mean optical permittivity there.", "definitions": "Permittivities are relative and at fixed strain, for one domain with classical ions at 0 K, and have no part from moving walls, hopping defects or carriers. a, b and c are the conventional axes of the ideal anatase structure, as this cell deforms them. Where it shears them, values along a, b and c are along the three perpendicular directions that lie nearest to them. A mean is a third of the trace. A numerical range is for every force constant being 0.1 eV/Å² stiffer or softer, and a permittivity is given as over a value where a direction that carries a dipole is too flat to resolve. The permittivity between two fields is the change in electric displacement over the change in field, each applied to the relaxed cell. An axis's soft mode is the lowest transverse vibration that gives at least a tenth of the ions' permittivity along it, or else the one that gives most. Where several give about a tenth, a slight change in the forces can change which that is. A negative frequency is an imaginary one. A polar distortion is one that allows a polarisation which the ions on their ideal sites wouldn't, and may be only a dopant's off-centring. Shifts are from the nearest ideal sites, less the anions' mean shift. Their polarisation has no part from the electrons, and includes that of the atoms that move around a dopant or vacancy, which isn't ferroelectricity. Space groups hold within 0.012 Å, and coordinations are Hoppe's effective ones. A cell's framework is the bonds of the cations on Ti's sites, up to 1.3 times each one's mean length. The cell counts as its phase while it keeps most of the ideal framework's bonds, gains few others, and keeps roughly its shape, so it may be tilted, distorted, or rebuilt around a dopant.", "known_errors": ["Against measurements, where the first method is judged by marks that were set beforehand. In these checks alone, a cell with any polar distortion counts as having a 1/ε of 0, since none of the measured crystals is ferroelectric.", "1/ε of rutile, anatase, SnO₂ and GeO₂ at room temperature, in r²SCAN+rVV10, PBEsol and the LDA: 7 values are off by a mean 27%, 31% and 21%, or with signs −23%, −31% and −19% (mark 20%). That misses.", "1/ε of rutile, titanates and BaZrO₃ under 50 K, in r²SCAN+rVV10, PBEsol and the LDA: 6 values are off by a mean 32%, 49% and 31%, or with signs −27%, −49% and −2.7% (mark 20%). That misses.", "1/ε between undoped oxides or their axes, in r²SCAN+rVV10, PBEsol and the LDA: 20 changes are off by 23%, 24% and 26% of their mean size (mark 50%); the sign is right in 20, 20 and 20 of 20 (mark 80%). That passes. Scored again afterwards, with each polar cell's own permittivity: 20 changes are off by 24%, 26% and 26% of their mean size; the sign is right in 20, 19 and 20 of 20.", "1/ε with doping or alloying, in rutile, perovskites and MgO, where Al in rutile has only a sign, in r²SCAN+rVV10, PBEsol and the LDA: 7 changes are off by 132%, 122% and 136% of their mean size (mark 50%); the sign is right in 8, 5 and 7 of 10 (mark 80%). That misses. Scored again afterwards, with each polar cell's own permittivity: 7 changes are off by 62%, 72% and 63% of their mean size; the sign is right in 8, 6 and 7 of 10.", "SrTiO₃'s permittivity between ±1 MV/cm at room temperature, from a fit that is probably extrapolated, and which of two directions in rutile a field lowers more, in r²SCAN+rVV10, PBEsol and the LDA: 1 value is off by 39%, 54% and 17%, or with signs 39%, 54% and 17% (mark 30%); the sign is right in 1, 1 and 1 of 1 (mark 100%). That misses.", "Undoped oxides' soft modes at room temperature, in r²SCAN+rVV10, PBEsol and the LDA: 11 values are off by a mean 17%, 27% and 15%, or with signs −14%, −27% and −9% (mark 15%). That misses.", "Undoped oxides' lattice constants at room temperature, in r²SCAN+rVV10, PBEsol and the LDA: 12 values are off by a mean 0.2%, 0.3% and 1.2%, or with signs −0.2%, −0.3% and −1.2% (mark 0.5%). That passes.", "Undoped oxides' optical permittivity, which for the first method is PBEsol's on its structure, in r²SCAN+rVV10, PBEsol and the LDA: 7 values are off by a mean 15%, 16% and 15%, or with signs 15%, 16% and 15% (mark 10%). That misses.", "Undoped oxides' gaps, mostly optical ones, in HSE06, the dielectric-dependent hybrid, r²SCAN+rVV10, PBEsol and the LDA: 18 values are off by a mean 8%, 6%, 29%, 42% and 40%, or with signs −2.6%, 3.0%, −29%, −42% and −40% (mark 10%); 11 changes are off by 38%, 20%, 38%, 48% and 43% of their mean size (mark 50%); the sign is right in 10, 11, 10, 9 and 10 of 11 (mark 80%). That passes.", "A ferroelectric cell's permittivity is that of one frozen domain. So a dopant or strain that makes it more polar can lower it here, and yet raise it at room temperature, by bringing the Curie point nearer. No such permittivity has a check against measurements.", "A finer k-mesh moved a soft mode's force constant by up to 0.1 eV/Å² in rutile, anatase and SrTiO₃, which is about 3% of a permittivity of 100, and 30% of one of 1,000. Equivalent axes can differ by as much. Four cases were repeated whole on finer meshes, which moved their gaps by under 1%.", "In the first 63 repeats in Quantum ESPRESSO, with other potentials, PBEsol's 1/ε differed by a median 3%. Soft crystals differed more: KTaO₃'s permittivity was about 330 here and 2,500 there, and BaO's 109 and 75.", "A doped cell is one arrangement, and not an average over them. So the arrangement, and the cell's shape, can decide the sign of a change, and of a trend with the share.", "The learned potential slightly favours polar forms. Of the first 135 cells that were searched again from another seed, two ended lower, by 1 and 4 meV per formula unit. "], "doubts": ["Some of these results are doubtful; see the notes after them."], "static_permittivity_along_a_b_c": {"r²SCAN+rVV10": [53.1, 54.3, 27.2], "PBEsol": [56.3, 60.6, 28.8], "LDA": [55.2, "over 50", 26.1]}, "mean_static_permittivity": {"r²SCAN+rVV10": 44.9, "PBEsol": 48.5, "LDA": "over 43"}, "optical_permittivity_along_a_b_c": {"PBEsol on the r²SCAN+rVV10 structure": [6.5, 6.38, 5.95], "PBEsol": [6.48, 6.37, 5.95], "LDA": [6.6, 6.43, 5.98]}, "along b (the most polarisable axis in PBEsol)": {"static_permittivity's_numerical_range": {"r²SCAN+rVV10": [53.0, 56.2], "PBEsol": [58.6, 64.2], "LDA": [50.3, "no upper bound"]}, "permittivity_between_fields_of_±1_MV_per_cm": {"r²SCAN+rVV10": 53.7, "PBEsol": 59.4, "LDA": 52.1}, "polarisation_gained_in_each_field_uC_per_cm2": {"r²SCAN+rVV10": [4.67, 4.67], "PBEsol": [5.17, 5.17], "LDA": [4.53, 4.53]}, "energy_stored_in_each_field_J_per_cm3": {"r²SCAN+rVV10": [2.32, 2.32], "PBEsol": [2.56, 2.56], "LDA": [2.12, 2.12]}}, "soft_mode_along_a_b_c_per_cm": {"r²SCAN+rVV10": [252, 247, 282], "PBEsol": [244, 236, 271], "LDA": [252, 16, 283]}, "its_share_of_the_ions'_permittivity": {"r²SCAN+rVV10": [0.34, 0.53, 0.18], "PBEsol": [0.3, 0.51, 0.18], "LDA": [0.36, 0.42, 0.12]}, "the_cell's_lowest_and_highest_optical_vibration_per_cm": {"PBEsol": [57, 3434]}, "gap_eV": {"r²SCAN+rVV10": 2.57, "PBEsol": 2.19, "LDA": 2.17, "HSE06": 3.72, "dielectric-dependent hybrid": 3.62}, "dielectric-dependent_hybrid's_share_of_exact_exchange": 0.159, "space_group": {"r²SCAN+rVV10": "Pm, barely polar", "PBEsol": "Pm, barely polar", "LDA": "Pm, whose arrangement is itself polar"}, "a_b_c_A": {"r²SCAN+rVV10": [3.8, 3.795, 9.721], "PBEsol": [3.795, 3.79, 9.735], "LDA": [3.762, 3.759, 9.651]}, "angles_deg": {"r²SCAN+rVV10": [90.0, 90.4, 90.0], "PBEsol": [90.0, 90.4, 90.0], "LDA": [90.0, 90.4, 90.0]}, "volume_per_formula_unit_A3": {"r²SCAN+rVV10": 35.04, "PBEsol": 35.01, "LDA": 34.12}, "mean_polar_shift_of_Ti_along_a_b_c_A": {"r²SCAN+rVV10": [0.006, 0.0, -0.005], "PBEsol": [0.004, 0.0, -0.003], "LDA": [0.002, 0.0, -0.003]}, "polarisation_of_the_ions'_shifts_by_formal_charges_uC_per_cm2": {"r²SCAN+rVV10": 0.2, "PBEsol": 0.7, "LDA": 1.1}, "what_explains_them_in_r²SCAN+rVV10": {"by_element": {"Ti": {"mean_bond_A": 1.944, "shortest_bond_A": 1.825, "coordination": 5.8, "largest_shift_A": 0.17, "mean_PBEsol_born_charge_along_a_b_c_e": [6.35, 6.26, 5.57]}, "Y": {"mean_bond_A": 2.179, "shortest_bond_A": 2.118, "coordination": 5.9, "largest_shift_A": 0.01, "mean_PBEsol_born_charge_along_a_b_c_e": [4.5, 3.96, 4.18]}, "O": {"largest_shift_A": 0.56, "mean_PBEsol_born_charge_along_a_b_c_e": [-3.14, -3.07, -2.76]}, "H": {"mean_bond_A": 0.972, "shortest_bond_A": 0.972, "coordination": 1.0, "largest_shift_A": 0.56, "mean_PBEsol_born_charge_along_a_b_c_e": [0.64, 0.49, 0.39]}}, "framework's_bonds": {"ideal": 96, "lost": 1, "new": 0}, "valence_edge": {"over_the_mean_potential_at_the_oxygen_cores_eV": 122.35, "elements'_shares": {"O": 0.96}}, "conduction_edge": {"over_the_mean_potential_at_the_oxygen_cores_eV": 124.92, "elements'_shares": {"Ti": 0.97}}}, "changes": {"from": "anatase TiO₂, stress-free", "1000 over the mean static permittivity": {"r²SCAN+rVV10": 1.3, "PBEsol": 1.3, "LDA": -2.5, "methods_agree_on_the_sign": "no", "note": "In the LDA this change is only an estimate, since a direction in this cell is too flat to resolve. With a force constant of 0.02 eV/Å² there, 1000 over that cell's permittivity is 19.9, but it could be from 0 to 23.1."}, "the permittivity between fields of ±1 MV/cm along the most polarisable axis": {"r²SCAN+rVV10": -3.6, "PBEsol": -3.2, "LDA": -1.0, "methods_agree_on_the_sign": "too close to tell"}, "the gap, in eV": {"r²SCAN+rVV10": 0.02, "PBEsol": 0.05, "LDA": 0.06, "HSE06": 0.03, "dielectric-dependent hybrid": 0.12, "methods_agree_on_the_sign": "too close to tell"}}, "r²SCAN+rVV10_structure": {"cell_A": [[7.599, 0.0, -0.026], [0.0, 7.591, 0.0], [-0.032, 0.0, 9.721]], "fractional_positions": {"Ti": "0.9990 0.0000 0.9931; 0.2496 0.2489 0.4999; 0.0040 0.2480 0.2481; 0.2365 0.0000 0.7406; 0.0038 0.5000 0.9982; 0.2496 0.7511 0.4999; 0.0040 0.7520 0.2481; 0.2499 0.5000 0.7453; 0.7568 0.2525 0.5013; 0.5079 0.2417 0.2646; 0.7406 0.0000 0.7376; 0.5024 0.5000 0.9921; 0.7568 0.7475 0.5013; 0.5079 0.7583 0.2646; 0.7558 0.5000 0.7481", "Y": "0.5019 0.0000 0.9989", "O": "0.9841 0.0000 0.2023; 0.2500 0.2528 0.7020; 0.0012 0.2526 0.4547; 0.2328 0.0000 0.9406; 0.2447 0.0000 0.5371; 0.0023 0.2509 0.0435; 0.2471 0.2341 0.2948; 0.0001 0.0000 0.7726; 0.0212 0.5000 0.2049; 0.2500 0.7472 0.7020; 0.0012 0.7474 0.4547; 0.2531 0.5000 0.9524; 0.2509 0.5000 0.5389; 0.0023 0.7491 0.0435; 0.2471 0.7659 0.2948; 0.0038 0.5000 0.7911; 0.5092 0.0000 0.2318; 0.7533 0.2529 0.7021; 0.5022 0.2490 0.4633; 0.7682 0.0000 0.9356; 0.7562 0.0000 0.5335; 0.5154 0.2753 0.0655; 0.7511 0.2702 0.2944; 0.5011 0.0000 0.7678; 0.4435 0.5000 0.2429; 0.7533 0.7471 0.7021; 0.5022 0.7510 0.4633; 0.7571 0.5000 0.9520; 0.7542 0.5000 0.5427; 0.5154 0.7247 0.0655; 0.7511 0.7298 0.2944; 0.5027 0.5000 0.7941", "H": "0.3156 0.5000 0.2455"}}, "notes_on_the_results": {"doubts": ["In the LDA a vibration that carries a dipole is so soft that the static permittivity along b (the most polarisable axis in PBEsol) is uncertain by more than 20%.", "In the LDA the cell is polar, so its permittivity may be a frozen ferroelectric's, and far from that at room temperature.", "In the LDA a vibration is so flat that the space group, and the directions of any tilts or polarisation, aren't settled."]}, "run_times": ["a search with the learned potential PET-MAD (49 atoms): 279 s on 16 vCPUs (AMD EPYC).", "a search with the learned potential PET-MAD (49 atoms): 498 s on 32 vCPUs (AMD EPYC).", "PBEsol relaxation in VASP, 5 runs (49 atoms): 177 to 485 s each on 32 vCPUs (AMD EPYC, Intel Xeon).", "PBEsol forces on displaced atoms in VASP, 8 runs (49 atoms): 1,656 to 2,686 s each on 32 vCPUs (AMD EPYC, Intel Xeon).", "r²SCAN+rVV10 relaxation in VASP, 2 runs (49 atoms): 1,045 to 3,180 s each on 32 vCPUs (Intel Xeon).", "PBEsol permittivity and Born charges by perturbation theory in VASP, 2 runs (49 atoms): 1,584 to 1,843 s each on 32 vCPUs (AMD EPYC, Intel Xeon).", "r²SCAN+rVV10 forces on displaced atoms in VASP, 5 runs (49 atoms): 924 to 2,357 s each on 32 vCPUs (AMD EPYC, Intel Xeon).", "r²SCAN+rVV10 relaxation under constant forces in VASP (49 atoms): 1,735 s on 32 vCPUs (Intel Xeon).", "r²SCAN+rVV10 levels on a fine mesh in VASP (49 atoms): 1,407 s on 32 vCPUs (AMD EPYC).", "PBEsol relaxation under constant forces in VASP (49 atoms): 791 s on 32 vCPUs (AMD EPYC).", "PBEsol levels on a fine mesh in VASP, 2 runs (49 atoms): 677 to 811 s each on 32 vCPUs (AMD EPYC, Intel Xeon).", "LDA relaxation in VASP (49 atoms): 392 s on 32 vCPUs (Intel Xeon).", "LDA forces on displaced atoms in VASP, 6 runs (49 atoms): 158 to 1,407 s each on 32 vCPUs (AMD EPYC, Intel Xeon).", "LDA permittivity and Born charges by perturbation theory in VASP (49 atoms): 1,754 s on 32 vCPUs (AMD EPYC).", "LDA relaxation under constant forces in VASP (49 atoms): 804 s on 32 vCPUs (Intel Xeon).", "LDA levels on a fine mesh in VASP (49 atoms): 932 s on 32 vCPUs (AMD EPYC).", "HSE06 single point in VASP (49 atoms): 1,575 s on 32 vCPUs (AMD EPYC).", "dielectric-dependent hybrid single point in VASP (49 atoms): 1,637 s on 32 vCPUs (AMD EPYC)."]}